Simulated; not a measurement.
{"formula": "PrScO3", "space_group": "Pnma", "property": "Raman spectrum", "method": {"name": "harmonic modes at Γ, from force constants, Born charges and Raman tensors by perturbation theory in r²SCAN, with Placzek's formula for a powder's areas at 532 nm and 300 K, off resonance", "program": "Our DFT code, with our own scripts for the modes, their symmetries and their areas", "known_error": "In our tests on 40 insulators, half of 110 measured Raman lines were met within 1.4%, and nine in ten within 7%; the line of largest area was the one that is measured strongest in 8 of 10 crystals (whose spectra we took from memory), and no efficiency was set against a measured one."}, "notes": ["Strongest means of largest area. Widths aren't calculated, and a narrow line may stand taller.", "Only a few kinds of bond are examined in naming a mode's motion, so it may also stretch others.", "Our tests of these vibrations against measurement had no crystal with a partly filled 4f shell in the core.", "The remaining notes are on the crystal's structure and ground state.", "Pr is calculated as trivalent, with its 4f electrons held in the core, so their moment and levels are left out. Its PAW file is pslibrary's, regenerated with an added f projector that was set by agreement with VASP.", "Pr's filled 4f level can really lie above the anions' bands, and narrow the gap greatly.", "The gap in r²SCAN is usually too narrow, unless a real 4f level lies inside it."], "caution": "Some of these results are doubtful; see the notes after them.", "values": {"lines_allowed_by_symmetry": 24, "strongest_line_cm-1": 434, "strongest_line_percent_of_area": 14, "strongest_line_efficiency_1e-9_per_cm_per_sr": 67, "total_efficiency_1e-9_per_cm_per_sr": 460, "lines": [{"frequency_cm-1": 112, "symmetry": "Ag", "area_percent_of_strongest": 7, "kinetic_energy_and_motion": "Pr 95%"}, {"frequency_cm-1": 117, "symmetry": "B2g", "area_percent_of_strongest": "<1", "kinetic_energy_and_motion": "Pr 98%"}, {"frequency_cm-1": 129, "symmetry": "B3g", "area_percent_of_strongest": 18, "kinetic_energy_and_motion": "Pr 93%"}, {"frequency_cm-1": 131, "symmetry": "Ag", "area_percent_of_strongest": 6, "kinetic_energy_and_motion": "Pr 77%, O 23%"}, {"frequency_cm-1": 144, "symmetry": "B1g", "area_percent_of_strongest": 1, "kinetic_energy_and_motion": "Pr 77%, O 23%"}, {"frequency_cm-1": 157, "symmetry": "B2g", "area_percent_of_strongest": 41, "kinetic_energy_and_motion": "Pr 98%"}, {"frequency_cm-1": 201, "symmetry": "B1g", "area_percent_of_strongest": 69, "kinetic_energy_and_motion": "O 86%"}, {"frequency_cm-1": 228, "symmetry": "Ag", "area_percent_of_strongest": 56, "kinetic_energy_and_motion": "O 73%, Pr 27%"}, {"frequency_cm-1": 260, "symmetry": "B2g", "area_percent_of_strongest": 76, "kinetic_energy_and_motion": "O 98%"}, {"frequency_cm-1": 298, "symmetry": "B3g", "area_percent_of_strongest": "<1", "kinetic_energy_and_motion": "O 93%"}, {"frequency_cm-1": 306, "symmetry": "Ag", "area_percent_of_strongest": 66, "kinetic_energy_and_motion": "O 100%"}, {"frequency_cm-1": 340, "symmetry": "B2g", "area_percent_of_strongest": 7, "kinetic_energy_and_motion": "O 98%"}, {"frequency_cm-1": 359, "symmetry": "B1g", "area_percent_of_strongest": 22, "kinetic_energy_and_motion": "O 93%"}, {"frequency_cm-1": 373, "symmetry": "Ag", "area_percent_of_strongest": 36, "kinetic_energy_and_motion": "O 98%"}, {"frequency_cm-1": 430, "symmetry": "B3g", "area_percent_of_strongest": 47, "kinetic_energy_and_motion": "O 100%"}, {"frequency_cm-1": 433, "symmetry": "B2g", "area_percent_of_strongest": 34, "kinetic_energy_and_motion": "O 99%"}, {"frequency_cm-1": 434, "symmetry": "Ag", "area_percent_of_strongest": 100, "kinetic_energy_and_motion": "O 100%"}, {"frequency_cm-1": 474, "symmetry": "B3g", "area_percent_of_strongest": 56, "kinetic_energy_and_motion": "O 100%; stretches Sc–O"}, {"frequency_cm-1": 478, "symmetry": "B1g", "area_percent_of_strongest": 20, "kinetic_energy_and_motion": "O 100%; stretches Sc–O"}, {"frequency_cm-1": 485, "symmetry": "Ag", "area_percent_of_strongest": 21, "kinetic_energy_and_motion": "O 100%; stretches Sc–O"}, {"frequency_cm-1": 504, "symmetry": "B2g", "area_percent_of_strongest": 6, "kinetic_energy_and_motion": "O 100%"}, {"frequency_cm-1": 614, "symmetry": "B1g", "area_percent_of_strongest": 1, "kinetic_energy_and_motion": "O 98%; stretches Sc–O"}, {"frequency_cm-1": 653, "symmetry": "B2g", "area_percent_of_strongest": "<1", "kinetic_energy_and_motion": "O 100%; stretches Sc–O"}, {"frequency_cm-1": 670, "symmetry": "B3g", "area_percent_of_strongest": "<1", "kinetic_energy_and_motion": "O 100%; stretches Sc–O"}], "optical_modes_by_where_symmetry_allows_them": {"Raman": "7Ag + 5B1g + 7B2g + 5B3g", "infrared": "9B1u + 7B2u + 9B3u", "neither Raman nor infrared": "8Au"}, "mean_electronic_permittivity": 4.56}, "structure": {"cell": {"a": 5.812, "b": 8.054, "c": 5.618}, "sites": [["Pr", "4c", 0.0536, 0.25, 0.4855], ["Sc", "4a", 0, 0, 0], ["O", "4c", 0.4638, 0.25, 0.603], ["O", "8d", 0.2023, 0.5548, 0.7017]], "relaxed_in": "r²SCAN", "starting_structure": "a measured one from the Crystallography Open Database"}, "ground_state": {"method": "r²SCAN", "program": "our DFT code", "energy_above_hull_meV_per_atom": 0, "magnetic_order_without_4f_moments": "none"}, "notes_on_the_results": {"notes": ["The line at 260 cm⁻¹ is 76% as strong as the strongest, so the calculation's error could make them change places.", "A spectrum might not resolve the strongest and the line at 433.1 cm⁻¹. As one line, they would have an efficiency of 90.1 × 10⁻⁹ per cm and steradian, but only vibrations that symmetry makes equal count as one line here.", "In the vibration at 434 cm⁻¹, with the largest move of an atom taken as 0.1 Å, the first-order changes of length include −0.03 to +0.05 Å for Sc–O (2.09 to 2.11 Å long, and changing most at 2.09) and −0.05 to +0.10 Å for Pr–O (2.37 to 2.65 Å long, and changing most at 2.37).", "For the three strongest lines, the sites with at least 15% of the kinetic energy are: O2 (52%) and O1 (48%) in the Ag line at 434 cm⁻¹; O2 (64%) and O1 (34%) in the B2g line at 260 cm⁻¹; O2 (86%) in the B1g line at 201 cm⁻¹. An element's sites are numbered in the structure's order.", "A separate calculation of its harmonic spectrum, by frozen waves, found no imaginary mode at its own wavevectors."]}, "run_times": {"this_property": ["Our DFT code, r²SCAN DFPT Γ-point phonons, permittivity and Born charges with their ground state (20 atoms, 36 k-points, 144-point k-mesh for the field's response in a reduced basis): 3.0 min on 16 vCPUs (AMD EPYC).", "Our DFT code, r²SCAN DFPT Raman tensors and χ⁽²⁾ with their ground state (20 atoms, 18 k-points, 144-point k-mesh for the field's response in a reduced basis): 14 min on 16 vCPUs (Intel Xeon).", "Together these used 4.6 vCPU-hours."]}}